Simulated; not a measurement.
{"formula": "Ba3ScGa2O8", "space_group": "C2/m", "property": "band gap", "method": {"name": "HSE06, without phonons or spin–orbit coupling", "program": "dft", "known_error": "We have no test on such magnets, and in our tests on 44 magnetic insulators of 3d metals HSE06 missed the measured gap by 0.7 eV on average."}, "notes": ["The least direct gap is taken within one spin.", "HSE06's band edges were sought on its k-mesh, at points where the ground state's bands lie at or near their edges, and where its own levels pointed to a narrower gap. So a place that symmetry doesn't fix is usually taken from those bands, and is only rough.", "Coordinates of k are in the reciprocal axes of the conventional cell.", "The remaining notes are on the crystal's structure and ground state.", "r²SCAN can choose the wrong magnetic order, or give one to a crystal that really has none."], "caution": "The crystal's structure or ground state is in some doubt; see the notes after the results.", "structure": {"cell": {"a": 10.1, "b": 5.796, "c": 7.427, "beta": 93.19}, "sites": [["Ba", "2a", 0, 0, 0], ["Ba", "4i", 0.3325, 0, 0.3419], ["Sc", "2c", 0, 0, 0.5], ["Ga", "4i", 0.3398, 0, 0.7684], ["O", "4i", 0.1609, 0, 0.7054], ["O", "4i", 0.3854, 0, 0.0106], ["O", "8j", 0.0906, 0.2464, 0.3423]], "relaxed_in": "r²SCAN", "starting_structure": "a calculated one from the Alexandria database"}, "values": {"band_gap_eV": 2.28, "gap_type": "indirect", "valence_top_at": "Γ", "conduction_bottom_at": "near k = (0.89, 0, −0.34)", "least_direct_gap_eV": 2.47, "least_direct_gap_at": "near k = (0.8, 0, −0.27)", "sizes_of_the_largest_moments_within_atomic_spheres_μB": {"O": 0.43}}, "ground_state": {"method": "r²SCAN", "program": "dft", "energy_above_hull_meV_per_atom": 60, "band_gap_eV": 1.03, "magnetic_order": "ferromagnetic", "kind_of_order_is_decided_in_this_method": false}, "notes_on_the_results": {"notes": ["Both edges belong to the minority spin.", "The remaining notes are on the crystal's structure and ground state.", "The crystal's relaxation began in space group P-3m1 with 14 atoms in the primitive cell, and didn't keep that symmetry.", "The magnetic order is undecided, since the lowest states are too close to rank with confidence.", "The gap depends on the order: in r²SCAN and on the same k-points, another state, with opposed spins and no net moment, has a gap that is 0.12 eV wider."]}, "run_times": {"this_property": ["HSE06 single point with band energies (14 atoms, 36 k-points, bands at 7 k-points, spin-polarised): 32 s on 16 vCPUs (AMD EPYC)."]}}